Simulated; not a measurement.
{"formula": "Li2Mn(CO3)(SO4)", "space_group": "P2_1/m", "property": "refractive index and optical absorption", "method": {"name": "r²SCAN+U by independent particles, moved to HSE06's gap, without excitons, local fields, phonons or spin–orbit coupling", "program": "dft", "known_error": "We have no test on magnets, and in our tests on 54 other crystals with direct gaps over 1.2 eV, it missed the refractive index measured below the gap by 3% on average."}, "notes": ["In a magnet one shift for all transitions is crude, and those within an ion's own shell, which colour many such crystals, are missing.", "The onsets share the error of HSE06's gap. We have no test on such salts of divalent manganese, and in our tests on ten ionic halides without moments, to which it gave 4 to 6 eV, HSE06 was 1.1 to 2.6 eV narrower than the measured band gap.", "The remaining notes are on the crystal's structure and ground state.", "In our tests on oxides of divalent Mn or Ni, the gap in r²SCAN with a U was mostly too narrow, by up to 1.8 eV.", "r²SCAN+U can choose the wrong magnetic order, or give one to a crystal that really has none."], "caution": "Some of these results are doubtful; see the notes after them.", "structure": {"cell": {"a": 4.83, "b": 6.406, "c": 9.199, "beta": 97.63}, "sites": [["Li", "4f", 0.2135, 0.0158, 0.3351], ["Mn", "2e", 0.7465, 0.25, 0.1355], ["C", "2e", 0.7258, 0.25, 0.4256], ["S", "2e", 0.2317, 0.25, 0.8977], ["O", "2e", 0.1462, 0.25, 0.0454], ["O", "2e", 0.5146, 0.25, 0.3203], ["O", "2e", 0.5423, 0.25, 0.9159], ["O", "2e", 0.6851, 0.25, 0.5592], ["O", "2e", 0.9724, 0.25, 0.3868], ["O", "4f", 0.1247, 0.0643, 0.813]], "relaxed_in": "r²SCAN+U (U = 1.7 eV on Mn)", "starting_structure": "a calculated one from the Materials Project"}, "values": {"refractive_index_at_long_wavelengths": 1.58, "electronic_permittivity": 2.5, "refractive_index_at_589_nm": 1.59, "refractive_index_at_589_nm_by_polarisation": {"along b": 1.55, "nearly perpendicular to the bc plane": 1.6, "at 3° from c": 1.63}, "birefringence_at_long_wavelengths": 0.081, "birefringence_at_589_nm": 0.085, "abbe_number": 67, "onset_of_direct_absorption_at_1_per_μm_eV": 6.22, "onset_above_band_gap_eV": 0.42, "onset_of_direct_absorption_at_10_per_μm_eV": 7.63, "direct_absorption_at_589_nm_per_μm": 0, "efficiency_of_an_ideal_solar_cell_0.5_μm_thick_by_direct_absorption_percent": 0.0}, "ground_state": {"method": "r²SCAN+U", "program": "dft", "energy_above_hull_meV_per_atom": 79, "magnetic_order": "antiferromagnetic"}, "notes_on_the_results": {"notes": ["Every transition is moved up by 1.16 eV, which makes the least direct gap 5.84 eV, as in HSE06. The band gap in HSE06 is 5.80 eV, and without phonons nothing is absorbed between the two.", "The transition across r²SCAN+U's least direct gap is weak: its Kane energy 2|p|²/m is 0.02 eV, as a mean over polarisations. That is summed over the 2 transitions within about 0.03 eV of the lowest. The first transition at that point whose mean Kane energy is 1 eV or more lies 2.79 eV higher.", "Direct absorption that is under 1 per μm, but can still matter in a thick piece, begins at the least direct gap of 5.84 eV.", "Some polarisation reaches 1 per μm at 6.18 eV, but from 6.34 to 6.58 eV none does, and only at 6.65 eV do they all. The first polarisation lies at 23° from a and the last at 21° from a, 44° apart. In between, the strongest absorption falls back to 0.43 per μm, at 6.45 eV.", "Up to 13 eV, the mean ε₂, smoothed by 0.1 eV, has peaks of 0.79 at 7.8 eV, 3.3 at 9.3 eV and 2.5 at 11.2 eV.", "A weaker band lies below the main absorption, and the onset at 1 per μm may be either's."]}, "run_times": {"this_property": ["HSE06 single point with band energies (48 atoms, 12 k-points, bands at 4 k-points, spin-polarised): 28 s on 32 vCPUs (AMD EPYC).", "r²SCAN+U single point with independent-particle optics (48 atoms, 72 k-points, 36-point k-mesh for the optics, 294 bands, k·p interpolation between the k-points, spin-polarised): 2.9 min on 16 vCPUs (Intel Xeon).", "r²SCAN+U single point with independent-particle optics (48 atoms, 72 k-points, 1 k-point for the optics, 104 empty bands, spin-polarised): 93 s on 16 vCPUs (Intel Xeon).", "Together these used 86 vCPU-minutes."]}}